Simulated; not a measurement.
{"formula": "Zr2Co", "space_group": "C2/m", "property": "plasma frequency and Fermi velocity", "method": {"name": "r²SCAN", "program": "The DFT code and BoltzTraP2 26.3.1", "known_error": "In our tests on 28 metals, its plasma frequencies missed the measured ones by 13% in the median and were mostly too high, most of all in the magnets Fe and FeSn, at 1.7 and 2.6 times the measured."}, "notes": ["BoltzTraP2 interpolated the bands from 1440 irreducible k-points. The sums over the Fermi surface are at 300 K, without spin–orbit coupling. The plasma frequency is Drude's, unscreened. All electrons are taken to have one mean free path λ, which isn't calculated. Correlations that make electrons heavier are left out.", "The remaining notes are on the crystal's structure and ground state.", "r²SCAN puts the magnetic metals Cr, Fe and Co too low in energy beside many of their compounds, so one that has been made can seem unstable, most of all where that element is among its competing phases."], "structure": {"cell": {"a": 11.094, "b": 3.345, "c": 7.46, "beta": 125.81}, "sites": [["Zr", "4i", 0.0874, 0, 0.3747], ["Zr", "4i", 0.334, 0, 0.9223], ["Co", "4i", 0.3631, 0, 0.3243]], "relaxed_in": "r²SCAN", "starting_structure": "a calculated one from the Alexandria database"}, "values": {"plasma_frequency_eV": 3.36, "rms_fermi_velocity_1e5_m_per_s": 3.16, "resistivity_times_mean_free_path_1e-16_ohm_m2": 14.4, "lowest_plasma_frequency_eV": 2.57, "highest_plasma_frequency_eV": 4.4, "resistivity_times_mean_free_path_along_best_axis_1e-16_ohm_m2": 8.82, "resistivity_times_mean_free_path_along_worst_axis_1e-16_ohm_m2": 22.7}, "ground_state": {"method": "r²SCAN", "program": "dft", "energy_above_hull_meV_per_atom": 55, "magnetic_order": "none"}, "notes_on_the_results": {"notes": ["The plasma frequency is 4.40 eV along b, 2.82 at 18° from the normal to the ab plane and 2.57 at 18° from a, with a root mean square of 3.36. On their own k-mesh, these sums have 0.81 states per eV and atom at the Fermi level.", "The resistivity times λ is 8.82 × 10⁻¹⁶ Ω m² along b, 19.6 at 5° from c and 22.7 at 5° from the normal to the bc plane, with a harmonic mean of 14.4."]}, "run_times": {"this_property": ["r²SCAN single point with band energies (6 atoms, 432 k-points, bands at 184 k-points): 20 s on 4 vCPUs (AMD EPYC).", "r²SCAN single point with band energies, 4 runs (6 atoms, 432 k-points): from 12 s (bands at 320 k-points) to 20 s (bands at 1,440 k-points) on 16 vCPUs (AMD EPYC), summing to 58 s.", "BoltzTraP2, band interpolation and Boltzmann transport, 3 runs (6 atoms, 6 bands): from 4 s (184 irreducible k-points) to 13 s (1,440 irreducible k-points) on 4 vCPUs (AMD EPYC), summing to 21 s.", "Together these used 18 vCPU-minutes."]}}